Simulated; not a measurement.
{"material": "amorphous SiO₂/largely crystalline HfO₂ with an oxide layer of 50% Ag and 50% Sn", "family": "dipole layers between amorphous silica and largely crystalline hafnia", "design": {"dopant": "Ag", "codopant": "Sn", "share": 50}, "added_cations_1e14_per_cm2": {"Ag": 3.63, "Sn": 3.63}, "method": "Learned potentials made this structure. NEP89 quenched the two films, and PET-MAD relaxed them, and then, with every mass set to 25 u, melted the middle of the stack at 5000 K, held it at 3200 K for 4.5 ps, cooled it to 1400 K in 9 ps and then to 100 K, and relaxed it. r²SCAN at 500 eV (PAW, Γ point, dipole correction) then relaxed it for up to 12 steps, towards 0.12 eV/Å. Atoms tagged 0 stayed where the potentials put them, and those tagged 2 moved as one body. The undoped stacks' and crystalline oxides' values were calculated beforehand in the DFT code, with the same PAW files. A threshold shift is the vacuum step of a blank, which is the same stack with a layer of HfO₂, less this stack's.", "check_against_measurements": "This method missed its check: for six elements, differences between mean shifts were 0.32 V off, where 0.25 was allowed and predicting no change gives 0.44. That supports a large change's direction, and not its size. The other quantities are unchecked. No measured shift was compared for Ag. No measured shift was compared for Sn.", "limits": "There is no silicon channel, gate metal or fixed charge, and the layer was put at the interface by hand. The potentials have no explicit long-range electrostatics. PET-MAD's energies favour large dipoles more than r²SCAN's do, so it probably exaggerates differences between layers. The slab's free faces can set its gap. The melt's height is fixed by an assumed volume for each oxide, which the added thickness mostly repeats.", "note": "This is one small glass. Its step scatters from glass to glass by 0.6 to 1.2 V, depending on the layer, so only the mean of many is a prediction. A state's shares are as the DFT code divides it among the atoms, and another division would give other shares.", "zero_of_the_shifts": "The blank only adds HfO₂ to HfO₂, which should shift nothing, yet its vacuum step lies 0.26 ± 0.05 V from that of the stack with no layer, for an unknown cause. So the zero of these shifts is unsure by about that much, and those from the blank were mostly more negative than the measured ones.", "threshold_shift_of_all_cells_V": {"mean": -0.548, "standard_error": 0.089, "cells": 108, "mean_from_the_stack_with_no_layer": -0.274}, "r2SCAN": {"vacuum_step_hafnia_less_silica_eV": -0.751, "slab_gap_eV": 2.574, "highest_filled_state_shares": {"O": 0.33, "Si": 0.02, "Hf": 0.0, "Ag": 0.64, "Sn": 0.0}, "lowest_empty_state_shares": {"O": 0.58, "Si": 0.06, "Hf": 0.03, "Ag": 0.07, "Sn": 0.26}, "threshold_shift_V": -0.666, "largest_force_left_eV_per_angstrom": 0.07, "dopants": {"Ag": {"effective_coordination_number": 3.2, "oxygen_bond_angstrom": 2.299, "share_of_its_oxygens_on_Si": 0.92, "share_of_its_oxygens_on_Hf": 0.25}, "Sn": {"effective_coordination_number": 4.96, "oxygen_bond_angstrom": 2.035, "share_of_its_oxygens_on_Si": 0.53, "share_of_its_oxygens_on_Hf": 0.53}}, "Si_O_Si_bridges": 40, "oxygens_on_one_Si": 16, "O_O_bonds": 0}, "structure_from_the_learned_potentials": {"cell_angstrom": [10.5, 10.5, 29.0], "elements": "O O O O O O Si O O O O O Si Si O O Si O O Si O O Si Si O O O Si O Si Si O O O O O Si O O O Si O O Si Si Si O Si Si Si Si Si O O Si Si O O O O O Si O O Si O O O O O O O Hf O Hf Hf O Hf Hf Hf O Hf O O O O O O O Hf Hf O Hf Hf O O O O Hf O O O Hf O O O O Hf O O O O O Hf O O O Hf Hf Hf O Hf O O O Hf Hf O O O O O O O O O O Hf Hf O O O Hf O Ag O O Sn O Sn O O O Ag Sn O Ag O O Sn Ag O", "tags": "110111010000111101000011111101010110011010100010111110011111100110000001211121212222122121212111212211212112111221112111122221221122122221211122111111111111111111", "positions_angstrom": [[6.717, 1.631, 12.144], [2.42, 10.15, 13.87], [5.738, 10.232, 6.409], [3.848, 5.151, 14.108], [8.849, 6.447, 16.35], [4.519, 2.156, 10.28], [6.43, 6.566, 7.638], [10.471, 5.338, 11.286], [1.25, 0.537, 7.522], [0.655, 1.933, 5.402], [3.642, 8.702, 6.848], [6.142, 5.999, 9.159], [4.394, 3.571, 11.071], [4.804, 6.337, 10.053], [10.044, 1.284, 9.134], [6.174, 0.279, 9.96], [0.728, 7.141, 8.039], [1.975, 1.833, 9.797], [9.621, 7.134, 5.492], [8.644, 1.46, 8.377], [10.139, 5.967, 7.796], [3.02, 0.403, 5.73], [3.603, 3.578, 13.829], [9.399, 0.237, 12.434], [8.69, 9.575, 13.365], [8.59, 0.32, 11.055], [9.127, 7.568, 11.708], [9.89, 7.767, 16.429], [0.461, 9.756, 5.297], [5.125, 8.774, 11.797], [0.999, 1.764, 8.559], [4.054, 4.901, 10.204], [2.16, 6.698, 7.386], [0.677, 7.401, 9.688], [3.257, 3.413, 12.221], [4.944, 6.432, 6.923], [1.363, 0.512, 5.906], [7.737, 2.256, 9.518], [7.586, 3.303, 13.948], [7.773, 0.113, 8.151], [4.607, 0.586, 9.818], [8.379, 9.39, 5.98], [0.037, 10.152, 18.22], [7.14, 9.61, 7.037], [4.124, 10.233, 6.787], [3.674, 7.267, 7.558], [4.413, 0.081, 15.537], [10.28, 2.947, 6.387], [0.093, 6.928, 11.196], [7.979, 8.24, 12.68], [3.745, 9.517, 14.543], [7.282, 1.188, 10.676], [8.389, 1.249, 15.582], [0.056, 8.493, 7.443], [9.87, 8.713, 5.99], [6.314, 2.954, 13.018], [0.367, 10.136, 12.19], [1.229, 7.462, 12.253], [9.948, 3.425, 15.071], [7.436, 7.383, 13.941], [9.461, 1.638, 13.213], [9.252, 5.818, 6.44], [8.962, 2.128, 6.925], [4.86, 7.201, 11.426], [8.833, 2.388, 14.53], [9.746, 4.379, 5.796], [3.961, 7.389, 9.153], [6.796, 8.162, 7.701], [7.65, 5.815, 6.845], [4.055, 0.388, 8.28], [0.745, 3.134, 7.702], [4.168, 9.826, 10.859], [5.27, 6.627, 22.173], [9.779, 2.252, 17.749], [1.926, 0.423, 18.138], [8.664, 5.534, 18.55], [5.269, 2.743, 23.646], [6.975, 8.332, 19.656], [3.52, 4.039, 23.276], [1.126, 2.907, 16.172], [1.77, 2.744, 23.649], [7.021, 9.29, 23.274], [0.02, 0.26, 21.888], [7.02, 2.789, 21.692], [7.092, 7.001, 18.126], [5.272, 7.995, 23.644], [5.27, 10.435, 23.698], [1.795, 3.015, 18.038], [3.518, 2.788, 21.691], [1.954, 5.347, 18.536], [3.52, 9.29, 23.274], [6.946, 1.051, 18.031], [7.018, 4.039, 23.276], [0.038, 3.022, 19.53], [6.145, 9.024, 16.589], [10.495, 4.835, 18.27], [3.52, 0.261, 21.884], [0.152, 7.5, 17.839], [8.768, 6.625, 22.174], [0.023, 8.04, 21.688], [5.296, 9.382, 19.337], [8.83, 1.566, 20.09], [0.02, 9.287, 23.275], [1.684, 1.514, 20.005], [3.521, 5.512, 21.887], [0.318, 7.85, 15.113], [3.961, 4.426, 18.675], [1.77, 6.625, 22.172], [1.322, 0.984, 16.322], [6.851, 4.355, 18.354], [8.746, 4.067, 19.9], [8.77, 7.994, 23.645], [8.77, 10.436, 23.703], [5.371, 5.757, 18.276], [5.313, 2.05, 20.099], [2.028, 5.15, 16.426], [0.021, 2.787, 21.694], [7.2, 2.603, 19.542], [10.458, 8.569, 19.562], [3.368, 2.762, 19.603], [8.532, 9.422, 19.324], [5.271, 1.376, 22.174], [3.521, 8.039, 21.689], [1.77, 5.185, 23.699], [5.27, 5.185, 23.701], [5.1, 10.471, 17.522], [1.77, 1.375, 22.176], [8.771, 2.745, 23.649], [3.177, 8.067, 15.059], [3.797, 1.411, 18.12], [8.766, 5.185, 23.702], [7.018, 5.511, 21.886], [1.812, 6.879, 19.943], [7.024, 8.04, 21.688], [1.77, 7.994, 23.643], [7.022, 0.263, 21.886], [1.771, 10.435, 23.702], [3.407, 8.242, 19.452], [0.019, 4.039, 23.278], [1.798, 9.413, 19.779], [5.241, 6.828, 20.006], [8.837, 6.912, 20.02], [8.772, 1.377, 22.177], [0.018, 5.512, 21.888], [10.315, 4.632, 13.283], [3.514, 6.806, 17.897], [4.802, 9.149, 13.336], [8.841, 0.456, 17.502], [1.768, 4.152, 20.153], [1.019, 8.854, 13.6], [6.758, 8.816, 11.752], [5.81, 3.956, 11.831], [2.448, 2.947, 14.703], [1.105, 3.614, 10.738], [3.501, 6.254, 15.707], [5.034, 2.738, 13.992], [1.698, 9.942, 10.294], [5.5, 6.178, 16.221], [8.805, 9.004, 16.45], [7.117, 7.489, 15.931], [6.554, 0.27, 14.734], [3.279, 9.445, 17.766]]}, "structure_after_r2SCAN": {"cell_angstrom": [10.5, 10.5, 29.0], "elements": "O O O O O O Si O O O O O Si Si O O Si O O Si O O Si Si O O O Si O Si Si O O O O O Si O O O Si O O Si Si Si O Si Si Si Si Si O O Si Si O O O O O Si O O Si O O O O O O O Hf O Hf Hf O Hf Hf Hf O Hf O O O O O O O Hf Hf O Hf Hf O O O O Hf O O O Hf O O O O Hf O O O O O Hf O O O Hf Hf Hf O Hf O O O Hf Hf O O O O O O O O O O Hf Hf O O O Hf O Ag O O Sn O Sn O O O Ag Sn O Ag O O Sn Ag O", "tags": "110111010000111101000011111101010110011010100010111110011111100110000001211121212222122121212111212211212112111221112111122221221122122221211122111111111111111111", "positions_angstrom": [[6.709, 1.603, 12.12], [2.635, 10.173, 13.529], [5.738, 10.232, 6.409], [3.802, 5.183, 13.931], [8.92, 6.344, 16.107], [4.539, 2.11, 10.23], [6.43, 6.566, 7.638], [10.509, 5.338, 11.269], [1.25, 0.537, 7.522], [0.655, 1.933, 5.402], [3.642, 8.702, 6.848], [6.142, 5.999, 9.159], [4.416, 3.536, 10.986], [4.784, 6.297, 10.026], [10.045, 1.288, 9.126], [6.203, 0.245, 9.954], [0.728, 7.141, 8.039], [1.978, 1.822, 9.795], [9.621, 7.134, 5.492], [8.644, 1.46, 8.377], [10.139, 5.967, 7.796], [3.02, 0.403, 5.73], [3.584, 3.596, 13.709], [9.368, 0.16, 12.437], [8.498, 9.558, 13.284], [8.618, 0.292, 11.021], [9.252, 7.597, 11.653], [9.942, 7.663, 16.253], [0.461, 9.756, 5.297], [5.197, 8.682, 11.685], [0.999, 1.764, 8.559], [4.059, 4.843, 10.095], [2.16, 6.698, 7.386], [0.73, 7.394, 9.665], [3.262, 3.389, 12.109], [4.944, 6.432, 6.923], [1.363, 0.512, 5.906], [7.741, 2.251, 9.52], [7.581, 3.266, 13.909], [7.773, 0.113, 8.151], [4.638, 0.538, 9.802], [8.379, 9.39, 5.98], [0.174, 9.987, 17.986], [7.14, 9.61, 7.037], [4.124, 10.233, 6.787], [3.674, 7.267, 7.558], [4.511, 0.093, 15.382], [10.28, 2.947, 6.387], [0.196, 6.919, 11.17], [8.001, 8.164, 12.534], [3.894, 9.563, 14.336], [7.307, 1.162, 10.667], [8.456, 1.197, 15.518], [0.056, 8.493, 7.443], [9.87, 8.713, 5.99], [6.308, 2.945, 12.967], [0.32, 10.01, 12.283], [1.385, 7.428, 12.171], [9.948, 3.396, 14.993], [7.461, 7.245, 13.748], [9.455, 1.595, 13.152], [9.252, 5.818, 6.44], [8.962, 2.128, 6.925], [4.814, 7.111, 11.428], [8.837, 2.352, 14.464], [9.746, 4.379, 5.796], [3.961, 7.389, 9.153], [6.796, 8.162, 7.701], [7.65, 5.815, 6.845], [4.055, 0.388, 8.28], [0.745, 3.134, 7.702], [4.211, 9.747, 10.801], [5.386, 6.527, 21.96], [9.969, 2.094, 17.57], [2.038, 0.327, 17.93], [8.791, 5.441, 18.327], [5.385, 2.643, 23.434], [7.093, 8.215, 19.448], [3.635, 3.939, 23.064], [1.143, 2.795, 16.04], [1.886, 2.644, 23.436], [7.136, 9.19, 23.061], [0.136, 0.16, 21.675], [7.135, 2.69, 21.479], [7.2, 6.909, 17.889], [5.388, 7.896, 23.432], [5.385, 10.336, 23.486], [1.95, 2.938, 17.828], [3.633, 2.689, 21.479], [2.052, 5.267, 18.324], [3.635, 9.19, 23.061], [7.051, 0.95, 17.873], [7.133, 3.94, 23.064], [0.156, 2.934, 19.344], [6.182, 8.923, 16.369], [10.603, 4.691, 18.033], [3.635, 0.162, 21.672], [0.166, 7.336, 17.674], [8.883, 6.526, 21.962], [0.139, 7.94, 21.475], [5.419, 9.275, 19.143], [8.938, 1.476, 19.866], [0.136, 9.187, 23.063], [1.794, 1.425, 19.79], [3.636, 5.412, 21.674], [0.424, 7.798, 14.99], [4.056, 4.362, 18.477], [1.885, 6.526, 21.959], [1.439, 0.872, 16.108], [6.962, 4.265, 18.138], [8.859, 3.986, 19.686], [8.886, 7.895, 23.432], [8.885, 10.336, 23.491], [5.48, 5.654, 18.045], [5.428, 1.973, 19.887], [2.076, 5.171, 16.241], [0.136, 2.687, 21.482], [7.302, 2.528, 19.34], [10.59, 8.451, 19.37], [3.483, 2.684, 19.393], [8.645, 9.332, 19.112], [5.386, 1.276, 21.961], [3.636, 7.939, 21.477], [1.885, 5.085, 23.487], [5.385, 5.086, 23.488], [5.215, 10.395, 17.348], [1.885, 1.276, 21.963], [8.887, 2.645, 23.436], [3.187, 8.114, 14.803], [3.904, 1.314, 17.941], [8.882, 5.085, 23.49], [7.134, 5.412, 21.674], [1.908, 6.797, 19.728], [7.139, 7.94, 21.476], [1.885, 7.894, 23.43], [7.138, 0.164, 21.673], [1.886, 10.335, 23.489], [3.528, 8.163, 19.255], [0.134, 3.94, 23.065], [1.918, 9.318, 19.587], [5.372, 6.717, 19.785], [8.93, 6.814, 19.813], [8.887, 1.277, 21.964], [0.133, 5.412, 21.676], [10.351, 4.636, 13.259], [3.624, 6.751, 17.682], [5.026, 9.116, 13.239], [8.949, 0.329, 17.392], [1.864, 4.066, 19.948], [1.276, 8.785, 13.558], [6.814, 8.619, 11.502], [5.827, 3.93, 11.752], [2.409, 2.95, 14.538], [1.104, 3.575, 10.799], [3.538, 6.287, 15.535], [5.017, 2.786, 13.928], [1.722, 10.047, 10.436], [5.55, 6.116, 15.999], [8.86, 8.897, 16.277], [7.187, 7.401, 15.727], [6.699, 0.162, 14.591], [3.397, 9.356, 17.568]]}, "run_times": ["melt and quench of 2 cells with the learned potential PET-MAD, 64 runs (162 atoms): 2,588 to 4,811 s each on 4 vCPUs (AMD EPYC, Intel Xeon).", "r²SCAN relaxation, 127 runs (162 atoms): 123 to 1,212 s each on 16 vCPUs (AMD EPYC, Intel Xeon).", "HSE06 single point, 3 runs (162 atoms): 427 to 565 s each on 16 vCPUs (AMD EPYC)."]}